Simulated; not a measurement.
{"formula": "Sc12Pt6In", "space_group": "Im-3", "property": "electric field gradients and quadrupole couplings", "method": {"name": "r²SCAN", "program": "dft", "known_error": "These runs use the DFT code's usual PAW data, as the ground state did."}, "notes": ["The gradients are for atoms at rest. Vzz is the tensor's principal value of largest size. A coupling is the size of eQVzz/h, for the isotope's tabulated quadrupole moment Q (Stone, IAEA, INDC(NDS)-0833, 2021).", "Spin–orbit coupling is left out, which can move the gradients at and beside Pt and In. In our tests it moved some heavy elements' by next to nothing, and Bi's in Bi₂Se₃ by over half.", "We haven't compared a gradient at Pt with measurement, so the known error doesn't cover it.", "The gradients are those of the magnetic state, whose order, uneven filling of the orbitals or slight distortion can give a site a gradient or an asymmetry that the structure's symmetry forbids. Where it makes a site's atoms differ, the largest is given. An NQR line leaves out the hyperfine field of that order, which would split it."], "caution": "Some of these results are doubtful; see the notes after them.", "structure": {"cell": {"a": 9.312}, "sites": [["Sc", "24g", 0, 0.1802, 0.2935], ["Pt", "12e", 0.1452, 0, 0.5], ["In", "2a", 0, 0, 0]], "relaxed_in": "r²SCAN", "starting_structure": "a guess, made by putting other elements into a known structure and scaling its cell"}, "values": {"sites": {"Sc": {"Vzz_1e21_V_per_m2": 1.96, "asymmetry": 0.06, "isotope": "45Sc", "quadrupole_coupling_size_MHz": 10.4, "highest_NQR_line_MHz": 2.23}, "Pt": {"Vzz_1e21_V_per_m2": -43.3, "asymmetry": 0.75, "Vzz_axis": "along ⟨100⟩"}, "In": {"Vzz_1e21_V_per_m2": 0.0}}}, "ground_state": {"method": "r²SCAN", "program": "dft", "energy_above_hull_meV_per_atom": 139, "magnetic_order": "ferromagnetic", "kind_of_order_is_decided_in_this_method": false}, "notes_on_the_results": {"notes": ["By Löwdin's projections in the DFT code, Pt's d orbitals hold 9.02 electrons, and dxy + dx²−y² − (dxz + dyz)/2 − dz² is −0.03, with z along the axis of Vzz. These counts move charge from anions to cations, so they compare only between sites with like neighbours, and to about 0.03 electron. A positive imbalance makes Vzz more positive, but uneven p orbitals, which aren't counted, often outweigh it.", "The gradient at Pt is what is left of large parts that cancel.", "At Sc, a coarser mesh of k-points may change the gradient by up to a quarter, or by 0.04 × 10²¹ V/m² where it is small.", "The remaining notes are on the crystal's structure and ground state.", "The magnetic order is undecided, since the lowest states are too close to rank with confidence. DFT often gives a metal weak moments that the real one lacks, so this one's may not be real."]}, "run_times": {"this_property": ["r²SCAN single point with electric field gradients (19 atoms, 8×8×8 k-mesh, spin-polarised): 56 s on 16 vCPUs (Intel Xeon).", "r²SCAN single point with electric field gradients on a coarser k-mesh as a check (19 atoms, 6×6×6 k-mesh, spin-polarised): 6.8 min on 4 vCPUs (Intel Xeon).", "r²SCAN single point (19 atoms, 6×6×6 k-mesh, spin-polarised): 50 s on 16 vCPUs (Intel Xeon).", "Together these used 56 vCPU-minutes."]}}